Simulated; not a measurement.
{"formula": "CsEr6CI12", "space_group": "R-3", "property": "phonon spectrum", "method": {"name": "harmonic phonons by finite displacements in r²SCAN+rVV10", "program": "Our DFT code for the forces and phonopy 4.13 for the interpolation, with our own scripts for the force constants and sums", "known_error": "In our tests of r²SCAN on magnetic insulators, mostly with a U, the highest optical frequency at Γ, without any longitudinal shift, was typically 1% from the measured one and at worst 35% (17 crystals), and the entropy, which lacks the spins' part, up to 22% too low (4)."}, "notes": ["The force constants are from frozen waves at 4 distinct wavevectors, on a superlattice that is at least 18 Å across.", "The sums over the modes are given whether or not the crystal survives to each temperature, and leave out anharmonicity, thermal expansion and the spins' part.", "The sums also lack the part of the 4f electrons that are held in the core.", "An instability between the calculated wavevectors could be missed, as could a weak one to a uniform strain.", "The Debye temperature is that of a Debye spectrum with the same mean frequency, and can lie far from the usual one, which rests on the sound waves.", "The dispersion's lines are in the reciprocal axes of the conventional cell, and run from Γ up to the wave that doubles the primitive cell. A point with * is interpolated, which is least sure for the lowest branches, and can make a real mode imaginary. Without the LO–TO splitting, its longitudinal modes may be too low at ζ = 0, and any interpolated point is less sure.", "Wavevectors q are in the reciprocal axes of the conventional cell.", "Our tests of these vibrations against measurement had no crystal with a partly filled 4f shell in the core.", "The values leave out spin–orbit coupling.", "The remaining notes are on the crystal's structure and ground state.", "Er is calculated as trivalent, with its 4f electrons held in the core, so their moment and levels are left out. Its PAW file is pslibrary's, regenerated with an added f projector that was set by agreement with VASP.", "The ground state's values with spin–orbit coupling are our DFT code's without it, plus the changes that VASP finds in r²SCAN, since our DFT code can't add it with our PAW files that hold 4f electrons in the core.", "r²SCAN+rVV10 can choose the wrong magnetic order, or give one to a crystal that really has none."], "caution": "Some of these results are doubtful; see the notes after them.", "structure": {"cell": {"a": 10.992, "c": 20.319}, "sites": [["Cs", "3a", 0, 0, 0], ["Er", "18f", 0.041, 0.2014, 0.43], ["C", "3b", 0, 0, 0.5], ["I", "18f", 0.0471, 0.241, 0.6707], ["I", "18f", 0.049, 0.2362, 0.1647]], "relaxed_in": "r²SCAN+rVV10", "starting_structure": "a measured one from the Crystallography Open Database"}, "values": {"has_imaginary_modes": false, "highest_frequency_cm-1": 294, "optical_frequencies_at_gamma_cm-1": [38, 39, 39, 44, 44, 44, 49, 49, 52, 53, 53, 55, 55, 56, 61, 61, 61, 64, 64, 65, 67, 72, 72, 72, 75, 82, 82, 86, 92, 92, 96, 96, 98, 108, 108, 108, 108, 113, 115, 119, 119, 124, 125, 125, 129, 133, 133, 145, 145, 149, 150, 158, 158, 162, 275, 292, 292], "frequencies_at_zone_boundary_cm-1": {"q = (1/2, 0, 1/2)": [23, 25, 30, 33, 37, 38, 41, 42, 45, 47, 48, 49, 53, 55, 56, 59, 59, 60, 61, 63, 64, 64, 67, 69, 71, 73, 74, 75, 79, 84, 86, 92, 94, 95, 96, 97, 97, 105, 106, 112, 113, 114, 119, 121, 124, 124, 126, 129, 133, 137, 145, 147, 148, 151, 159, 160, 163, 272, 292, 293], "q = (0, 1/2, 1)": [27, 30, 31, 35, 37, 37, 40, 42, 43, 45, 50, 50, 55, 57, 58, 59, 61, 61, 61, 63, 64, 66, 66, 71, 73, 73, 74, 76, 79, 82, 86, 88, 94, 94, 95, 96, 97, 101, 105, 107, 112, 117, 118, 119, 124, 124, 126, 131, 135, 137, 145, 146, 148, 151, 160, 162, 166, 269, 291, 294], "q = (0, 0, 3/2)": [28, 28, 33, 35, 35, 39, 39, 41, 45, 45, 46, 56, 58, 59, 59, 61, 61, 63, 63, 65, 66, 66, 67, 70, 74, 75, 75, 78, 78, 79, 87, 87, 90, 94, 94, 95, 97, 97, 102, 112, 112, 112, 117, 117, 124, 125, 125, 135, 135, 135, 145, 145, 149, 149, 163, 163, 169, 266, 292, 292]}, "dispersion_cm-1": {"(ζ, 0, 0)": {"ζ = 0": [0, 0, 0, 38, 39, 39, 44, 44, 44, 49, 49, 52, 53, 53, 55, 55, 56, 61, 61, 61, 64, 64, 65, 67, 72, 72, 72, 75, 82, 82, 86, 92, 92, 96, 96, 98, 107, 107, 108, 108, 113, 115, 119, 119, 124, 125, 125, 129, 133, 133, 145, 145, 149, 150, 158, 158, 162, 275, 292, 292], "ζ = 3/4*": [26, 27, 31, 35, 36, 38, 39, 40, 42, 45, 49, 54, 55, 55, 58, 61, 61, 62, 63, 63, 65, 66, 67, 71, 72, 73, 74, 75, 78, 80, 88, 89, 90, 94, 96, 97, 98, 101, 105, 110, 112, 114, 119, 119, 124, 124, 125, 132, 134, 136, 145, 147, 148, 149, 161, 163, 165, 269, 292, 292], "ζ = 3/2": [27, 30, 31, 35, 37, 37, 40, 42, 43, 45, 50, 50, 55, 57, 58, 59, 61, 61, 61, 63, 64, 66, 66, 71, 73, 73, 74, 76, 79, 82, 86, 88, 94, 94, 95, 96, 97, 101, 105, 107, 112, 117, 118, 119, 124, 124, 126, 131, 135, 137, 145, 146, 148, 151, 160, 162, 166, 269, 291, 294]}, "(ζ, ζ, 0)": {"ζ = 0": [0, 0, 0, 38, 39, 39, 44, 44, 44, 49, 49, 52, 53, 53, 55, 55, 56, 61, 61, 61, 64, 64, 65, 67, 72, 72, 72, 75, 82, 82, 86, 92, 92, 96, 96, 98, 107, 107, 108, 108, 113, 115, 119, 119, 124, 125, 125, 129, 133, 133, 145, 145, 149, 150, 158, 158, 162, 275, 292, 292], "ζ = 1/3*": [26, 28, 34, 34, 36, 38, 40, 41, 41, 47, 49, 50, 54, 57, 58, 59, 59, 60, 62, 63, 64, 65, 66, 70, 71, 73, 74, 76, 79, 82, 87, 89, 94, 94, 96, 99, 99, 102, 106, 108, 112, 115, 120, 120, 124, 124, 126, 130, 135, 136, 146, 148, 148, 149, 160, 161, 164, 271, 292, 293], "ζ = 1/2": [27, 30, 31, 35, 37, 37, 40, 42, 43, 45, 50, 50, 55, 57, 58, 59, 61, 61, 61, 63, 64, 66, 66, 71, 73, 73, 74, 76, 79, 82, 86, 88, 94, 94, 95, 96, 97, 101, 105, 107, 112, 117, 118, 119, 124, 124, 126, 131, 135, 137, 145, 146, 148, 151, 160, 162, 166, 269, 291, 294]}, "(0, 0, ζ)": {"ζ = 0": [0, 0, 0, 38, 39, 39, 44, 44, 44, 49, 49, 52, 53, 53, 55, 55, 56, 61, 61, 61, 64, 64, 65, 67, 72, 72, 72, 75, 82, 82, 86, 92, 92, 96, 96, 98, 107, 107, 108, 108, 113, 115, 119, 119, 124, 125, 125, 129, 133, 133, 145, 145, 149, 150, 158, 158, 162, 275, 292, 292], "ζ = 3/4*": [19, 19, 30, 35, 38, 38, 41, 41, 42, 45, 45, 53, 55, 55, 59, 59, 59, 62, 63, 63, 66, 66, 67, 71, 73, 73, 73, 73, 78, 78, 88, 90, 90, 96, 96, 98, 101, 101, 105, 111, 111, 115, 119, 119, 124, 124, 124, 132, 134, 134, 145, 145, 148, 150, 161, 161, 165, 271, 292, 292], "ζ = 3/2": [28, 28, 33, 35, 35, 39, 39, 41, 45, 45, 46, 56, 58, 59, 59, 61, 61, 63, 63, 65, 66, 66, 67, 70, 74, 75, 75, 78, 78, 79, 87, 87, 90, 94, 94, 95, 97, 97, 102, 112, 112, 112, 117, 117, 124, 125, 125, 135, 135, 135, 145, 145, 149, 149, 163, 163, 169, 266, 292, 292]}}, "density_of_states": {"bin_width_cm-1": 20, "percent_of_modes": [1, 10, 17, 21, 13, 11, 11, 8, 4, 0, 0, 0, 0, 2, 3]}, "mean_frequency_cm-1": 97, "mean_frequency_by_element_cm-1": {"Cs": 39, "Er": 104, "C": 268, "I": 83}, "debye_temperature_of_the_mean_frequency_K": 185, "widest_gap_cm-1": 97, "branch_groups": [{"branches": 50, "range_cm-1": [0, 137], "kinetic_energy_percent": {"I": 66, "Er": 27}}, {"branches": 4, "range_cm-1": [145, 151], "kinetic_energy_percent": {"Er": 56, "I": 44}}, {"branches": 3, "range_cm-1": [158, 169], "kinetic_energy_percent": {"Er": 64, "I": 36}}, {"branches": 1, "range_cm-1": [266, 275], "kinetic_energy_percent": {"C": 90, "Er": 10}}, {"branches": 2, "range_cm-1": [291, 294], "kinetic_energy_percent": {"C": 93}}], "zero_point_energy_meV_per_atom": 18.0, "vibrational_free_energy_meV_per_atom": {"50 K": 16, "100 K": 7, "200 K": -26, "298 K": -70, "600 K": -251, "1000 K": -551}, "vibrational_entropy_J_per_K_mol_atoms": {"50 K": 10.5, "100 K": 23.0, "200 K": 38.6, "298 K": 48.2, "600 K": 65.4, "1000 K": 78.1}, "isochoric_heat_capacity_J_per_K_mol_atoms": {"50 K": 14.6, "100 K": 20.9, "200 K": 23.7, "298 K": 24.4, "600 K": 24.8, "1000 K": 24.9}, "isochoric_specific_heat_at_298_K_J_per_g_K": 0.182, "mean_on_site_force_constant_N_per_m": {"Cs": 13, "Er": 127, "C": 53, "I": 61}, "rms_displacement_along_one_axis_at_298_K_Å": {"Cs": 0.199, "Er": 0.103, "C": 0.139, "I": 0.129}, "rms_displacement_along_one_axis_at_0_K_Å": {"Cs": 0.058, "Er": 0.036, "C": 0.078, "I": 0.045}, "rms_displacement_by_axis_at_298_K_Å": {"Cs": {"c": 0.201, "perpendicular to c": 0.197}, "Er": {"c": 0.1, "perpendicular to c": 0.104}, "C": {"c": 0.15, "perpendicular to c": 0.133}, "I": {"c": 0.129, "perpendicular to c": 0.13}}}, "ground_state": {"method": "r²SCAN+rVV10", "program": "our DFT code", "energy_above_hull_meV_per_atom": 3, "magnetic_order_without_4f_moments": "antiferromagnetic"}, "notes_on_the_results": {"notes": ["No Born charges could be had, so the LO–TO splitting is left out near Γ, and the top of each band of modes may be too low. So may the highest frequency, and any gap between the bands may be too wide or not be real.", "The zone's boundary is listed only where a wave doubles the cell. The softest mode there has 55% of its kinetic energy on I and 44% on Er.", "The forces are those of its calculated antiferromagnetic order at 0 K.", "The remaining notes are on the crystal's structure and ground state.", "Where a spin is spread over several atoms, as here, the gap in r²SCAN+rVV10 was typically about half of HSE06's in our tests."]}, "run_times": {"this_property": ["Our DFT code, r²SCAN+rVV10 single point, 33 runs (40 atoms, 48 k-points, spin-polarised): 63 s to 10 min each on 16 vCPUs, summing to 2.7 h.", "Our DFT code, r²SCAN+rVV10 single point, 64 runs (80 atoms, 24 k-points, spin-polarised): 2.0 to 8.1 min each on 32 vCPUs, summing to 4.0 h.", "Our DFT code, PBEsol single point, 2 runs (40 atoms, spin-polarised): 64 s (16 k-points) and 1.8 min (32 k-points) on 16 vCPUs (Intel Xeon).", "Our DFT code, PBEsol relaxation (40 atoms, 16 k-points, spin-polarised, 9 steps): 7.6 min on 16 vCPUs (Intel Xeon).", "Our DFT code, PBEsol single point with band energies, 2 runs (40 atoms, 32 k-points, spin-polarised): 5.0 min (bands at 34 k-points) and 6.9 min (bands at 45 k-points) on 16 vCPUs (Intel Xeon).", "Our DFT code, PBEsol DFPT permittivity and Born charges with their ground state (40 atoms, 32 k-points, 144-point k-mesh for the field's response in a reduced basis, spin-polarised): 68 min on 32 vCPUs (Intel Xeon).", "Our DFT code, PBEsol DFPT permittivity and Born charges with their ground state, out of memory (40 atoms, 196 k-points, spin-polarised): 3.9 min on 32 vCPUs (Intel Xeon).", "phonopy, phonon spectrum and thermal properties from given force constants (20 atoms): 2 s on 4 vCPUs (AMD EPYC).", "phonopy, phonon density of states from given force constants (20 atoms): 1 s on 4 vCPUs (AMD EPYC).", "phonopy, phonon dispersion from given force constants (20 atoms): 1 s on 4 vCPUs (AMD EPYC).", "Together these used 215 vCPU-hours."]}}